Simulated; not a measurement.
{"formula": "LuWO4", "space_group": "P2/c", "property": "effective masses", "method": {"name": "r²SCAN+U without spin–orbit coupling or phonons, as the bare bands' conductivity masses, averaged over each edge's carriers at 300 K", "program": "The DFT code and BoltzTraP2 26.3.1"}, "notes": ["A carrier's mass is the harmonic mean over directions.", "The distance to the next band is the least at one k-point, among the states within 0.1 eV of the edge.", "Spin–orbit coupling on its heavy atoms can change the masses markedly.", "r²SCAN puts lutetium's filled 4f level too high, so it may form the valence top here or mix into it, where a real crystal's doesn't.", "The moments are held in their order, which a real crystal may have lost at 300 K. Another order, even of nearly the same energy, can halve or double a heavy mass.", "These masses can depend strongly on the U, and with the same U two codes differed by a quarter in one of our tests. Real carriers in such a crystal may hop as small polarons, which are left out.", "Coordinates of k are in the reciprocal axes of the conventional cell.", "The remaining notes are on the crystal's structure and ground state.", "The gap in r²SCAN+U may be too narrow, but a U on Mo or W can also open a gap in a crystal that is really a metal.", "The magnetic orders were compared without spin–orbit coupling, which is strong on W, and can change which is lowest.", "r²SCAN+U can choose the wrong magnetic order, or give one to a crystal that really has none.", "A U can give moments to a compound with one d electron that really has none, as it does the metal SrVO₃, and VO₂, whose ions really pair."], "caution": "Some of these results are doubtful; see the notes after them.", "values": {"electron_mass_mₑ": 3.8, "electron_masses_by_direction_mₑ": {"at 7° from the normal to the bc plane": 2.3, "at 7° from c": 4.5, "along b": 7.4}, "electron_density_of_states_mass_mₑ": 4.5, "effective_density_of_conduction_states_at_300_K_per_cm3": 2.4e+20, "conduction_bottom_at": "Γ", "distance_to_the_next_conduction_band_of_its_spin_eV": 0.47, "hole_mass_mₑ": 1.7, "hole_masses_by_direction_mₑ": {"at 11° from the normal to the bc plane": 1.1, "at 11° from c": 2.1, "along b": 2.4}, "hole_density_of_states_mass_mₑ": 1.7, "effective_density_of_valence_states_at_300_K_per_cm3": 5.6e+19, "valence_top_at": "zone-boundary point k = (0, 0.5, 0.5)", "distance_to_the_next_valence_band_of_its_spin_eV": 2.59}, "structure": {"cell": {"a": 5.07, "b": 5.38, "c": 5.214, "beta": 96.29}, "sites": [["Lu", "2e", 0, 0.2348, 0.25], ["W", "2f", 0.5, 0.6978, 0.25], ["O", "4g", 0.2422, 0.0838, 0.6012], ["O", "4g", 0.2625, 0.4353, 0.9851]], "relaxed_in": "r²SCAN+U (U = 3 eV on W)", "starting_structure": "a calculated one from the Materials Project"}, "ground_state": {"method": "r²SCAN+U", "program": "dft", "energy_above_hull_meV_per_atom": 9, "magnetic_order": "antiferromagnetic"}, "notes_on_the_results": {"notes": ["The remaining notes are on the crystal's structure and ground state.", "Learned potentials relaxed some other structures of this formula and put them higher, and DFT didn't calculate them, so one may still be lower.", "A U works against bonds between atoms of Mo or W, and favours moments in their place: in our tests with r²SCAN, it removed the pairs of MoO₂'s measured structure, and took the real La₂Mo₂O₇ from 9 to 67 meV per atom above the hull. Here such atoms have moments and lie near enough to bond, so those moments, the structure and any gap may be false, and the crystal may seem more stable than it is."], "on_the_method": {"known_error": "We have no test on magnets or on bands as narrow as its electrons', whose masses depend strongly on the functional and the U, and whose real carriers often hop as small polarons."}}, "run_times": {"this_property": ["r²SCAN+U single point with band energies, 5 runs (12 atoms, 280 k-points, spin-polarised): from 29 s (bands at 111 k-points) to 40 s (bands at 320 k-points) on 16 vCPUs (AMD EPYC), summing to 2.7 min.", "BoltzTraP2, band interpolation and Boltzmann transport (12 atoms, 4 bands, 477 irreducible k-points): 6 s on 4 vCPUs (AMD EPYC).", "Together these used 44 vCPU-minutes."]}}